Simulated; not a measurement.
{"formula": "Sc5Ru4Pt", "space_group": "P4/mmm", "property": "electric field gradients and quadrupole couplings", "method": {"name": "r²SCAN", "program": "dft", "known_error": "These runs use's own PAW data, which differ from the ground state's."}, "notes": ["The gradients are for atoms at rest. Vzz is the tensor's principal value of largest size. A coupling is the size of eQVzz/h, for the isotope's tabulated quadrupole moment Q (Stone, IAEA, INDC(NDS)-0833, 2021). A site's number counts its element's sites in the structure's order.", "Spin–orbit coupling is left out, which can move the gradients at and beside Pt. In our tests it moved some heavy elements' by next to nothing, and Bi's in Bi₂Se₃ by over half.", "We haven't compared a gradient at Pt with measurement, so the known error doesn't cover it."], "structure": {"cell": {"a": 3.218, "c": 15.938}, "sites": [["Sc", "1a", 0, 0, 0], ["Sc", "2g", 0, 0, 0.1983], ["Sc", "2g", 0, 0, 0.3947], ["Ru", "2h", 0.5, 0.5, 0.1003], ["Ru", "2h", 0.5, 0.5, 0.3011], ["Pt", "1d", 0.5, 0.5, 0.5]], "relaxed_in": "r²SCAN", "starting_structure": "a calculated one from the Alexandria database"}, "values": {"sites": {"Sc1": {"Vzz_1e21_V_per_m2": null}, "Sc2": {"Vzz_1e21_V_per_m2": null}, "Sc3": {"Vzz_1e21_V_per_m2": 0.88, "asymmetry": 0.0, "isotope": "45Sc", "quadrupole_coupling_size_MHz": 4.69, "highest_NQR_line_MHz": 1.0}, "Ru1": {"Vzz_1e21_V_per_m2": -1.25, "asymmetry": 0.0, "isotope": "101Ru", "quadrupole_coupling_size_MHz": 13.9, "highest_NQR_line_MHz": 4.16}, "Ru2": {"Vzz_1e21_V_per_m2": 1.98, "asymmetry": 0.0, "isotope": "101Ru", "quadrupole_coupling_size_MHz": 22.0, "highest_NQR_line_MHz": 6.59}, "Pt": {"Vzz_1e21_V_per_m2": -14.3, "asymmetry": 0.0, "Vzz_axis": "along c"}}}, "ground_state": {"method": "r²SCAN", "program": "dft", "energy_above_hull_meV_per_atom": 17, "magnetic_order": "none"}, "notes_on_the_results": {"notes": ["In 10²¹ V/m², Vzz comes out as +0.18 (asymmetry 0.00) at Sc1 and +0.07 (asymmetry 0.00) at Sc2. That isn't given as a value, since it changes much with the k-points.", "By Löwdin's projections in the DFT code, Pt's d orbitals hold 9.06 electrons, and dxy + dx²−y² − (dxz + dyz)/2 − dz² is +0.05, with z along the axis of Vzz. These counts move charge from anions to cations, so they compare only between sites with like neighbours, and to about 0.03 electron. A positive imbalance makes Vzz more positive, but uneven p orbitals, which aren't counted, often outweigh it.", "The gradient at Pt is what is left of large parts that cancel.", "At Sc3, Ru1 and Ru2, a coarser mesh of k-points may change the gradient by up to a quarter, or by 0.04 × 10²¹ V/m² where it is small."]}, "run_times": {"this_property": ["r²SCAN single point with electric field gradients (10 atoms, 2,400 k-points): 60 s on 4 vCPUs (Intel Xeon).", "r²SCAN single point with electric field gradients on a coarser k-mesh as a check (10 atoms, 1,176 k-points): 41 s on 4 vCPUs (Intel Xeon).", "r²SCAN single point (10 atoms, 512 k-points): 19 s on 4 vCPUs (AMD EPYC).", "Together these used 8.0 vCPU-minutes."]}}